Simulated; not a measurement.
{"formula": "Tm4O4(BO3)Cl", "space_group": "P2_1/c", "property": "point defect", "of": {"defect": "F on O's site", "site": ["O", "4e", 0.0765, 0.6205, 0.5928]}, "method": {"name": "HSE06 supercell at one k-point, with the atoms held where r²SCAN left them after a search in PBEsol, and corrected for its size", "program": "VASP 6.6.1, with our DFT code for the band gap and the permittivities, and pydefect 0.10.1 for the correction"}, "notes": ["Only the nearest neighbours are listed, so longer bonds may be left out.", "The remaining notes are on the crystal's structure and ground state.", "Tm is calculated as trivalent, with its 4f electrons held in the core, so their moment and levels are left out. Its PAW file is pslibrary's, regenerated with an added f projector that was set by agreement with VASP.", "Tm's empty 4f level may really lie below the conduction band, and narrow the gap.", "The gap in r²SCAN is usually too narrow, unless a real 4f level lies inside it."], "caution": "Some of these results are doubtful; see the notes after them.", "structure": {"cell": {"a": 8.403, "b": 7.875, "c": 11.953, "beta": 118.92}, "sites": [["Tm", "4e", 0.0677, 0.1403, 0.4184], ["Tm", "4e", 0.0722, 0.6169, 0.4067], ["Tm", "4e", 0.295, 0.1239, 0.7768], ["Tm", "4e", 0.3178, 0.6147, 0.7778], ["B", "4e", 0.3701, 0.1317, 0.0859], ["O", "4e", 0.04, 0.1226, 0.5971], ["O", "4e", 0.0765, 0.6205, 0.5928], ["O", "4e", 0.1809, 0.1176, 0.2825], ["O", "4e", 0.1874, 0.6374, 0.2716], ["O", "4e", 0.2705, 0.1091, 0.9559], ["O", "4e", 0.3869, 0.2072, 0.6334], ["O", "4e", 0.4415, 0.5022, 0.6674], ["Cl", "4e", 0.3802, 0.6552, 0.0293]], "relaxed_in": "r²SCAN", "starting_structure": "a calculated one from the Materials Project"}, "values": {"host_band_gap_eV": 6.53, "stable_charges": [1, 0, -1], "transition_levels": [{"charges": "+1/0", "above_valence_band_eV": 5.61, "below_conduction_band_eV": 0.92}, {"charges": "0/-1", "above_valence_band_eV": 5.74, "below_conduction_band_eV": 0.79}]}, "ground_state": {"method": "r²SCAN", "program": "our DFT code", "energy_above_hull_meV_per_atom": 2, "magnetic_order_without_4f_moments": "none"}, "notes_on_the_results": {"notes": ["Charges from +1 to −1 were calculated, in a supercell of 104 atoms whose images lie 11.5 Å apart. There, at one mean-value k-point, away from Γ, VASP relaxed 13 defect structures with PBEsol, and then, with r²SCAN, the best at each charge that the defect held. A relaxation stops, often at its first step in the second functional, once it is predicted to gain under 4 meV more in the first or 8 meV in the second, and that gain is counted. One that runs out of steps may have up to 50 meV left. The size correction (after Kumagai and Oba) uses a static permittivity of 9.2 to 12.7 by axis. Of three sites it is on the one that is lowest at a charge of +1, by 0.34 and 1.26 eV in PBEsol. Its other charges were started only there, and on another site its levels may differ. Of the seven sites that O has, only three were calculated.", "VASP then ran HSE06 on four of the defect's structures and on the perfect cell, with the atoms held. Those are the states that were stable in r²SCAN or might become so, and the hybrid hasn't tested any other charge. The valence-band top is the perfect cell's highest level, moved by r²SCAN's step from its k-point to the true top, and the gap of 6.5 eV is HSE06's by our DFT code. The 4f electrons of Tm are held in the core, so any band edge, level or trapping that they would bring is left out.", "As the Fermi level rises through the gap, the defect's charge goes from +1 to 0, then −1. (+1/0) lies 5.61 eV above the valence-band top and 0.92 eV below the conduction-band bottom. (0/−1) lies 5.74 eV above the valence-band top and 0.79 eV below the conduction-band bottom.", "Counting from the valence-band top, the study from r²SCAN's energies, in the same gap, has (+1/0) at 5.22 eV; (0/−1) unsettled at 6.09 eV. That study's energy at a charge of 0 isn't plain r²SCAN's, whose self-interaction tends to spread a carrier. The trapped electron's energy is taken from its orbital, as calculated in the same structure without that carrier. Not all of that study's levels are settled.", "At a charge of +1, it has 4 Tm at 2.27 to 2.43 Å and 4 O at 2.58 to 2.69 Å, where O had 4 Tm at 2.16 to 2.25 Å and 4 O at 2.67 to 2.74 Å. At a charge of 0, with one unpaired electron and 67% of the atoms' spin on five Tm, it has 4 Tm at 2.25 to 2.57 Å and 5 O at 2.57 to 2.74 Å, where O had 4 Tm at 2.16 to 2.25 Å and 5 O at 2.67 to 2.90 Å. At a charge of −1, it has 4 Tm at 2.23 to 2.70 Å and 5 O at 2.55 to 2.71 Å, where O had 4 Tm at 2.16 to 2.25 Å and 5 O at 2.67 to 2.90 Å.", "With self-interaction taken out, the study in r²SCAN traps an electron 1.31 eV from the conduction-band bottom, at a charge of 0. Methods can differ by half an eV or more on such a carrier, even on one structure.", "The charge 0 is stable by only 0.06 eV, which is within this method's error, so it may not be stable at all. In the study in r²SCAN, the last electron at a charge of −1 is bound hardly more deeply, if at all, than one that traps itself in the perfect crystal, which gains perhaps 0.82 eV with its self-interaction avoided. So it may belong or pass to the host, and that charge may not be stable. HSE06 often makes so wide a gap too narrow, by a few tenths of an eV or, in the widest, by over 2 eV, so levels may lie further from one edge or both than is given, and one just inside the true gap may be missed."], "on_the_method": {"known_error": "Twenty donors' levels were 0.13 eV from measured ones on average, but the eight deeper than 0.1 eV were 0.3 off and the worst 1.2."}}, "run_times": {"this_property": ["Our DFT code, r²SCAN single point (52 atoms, 18 k-points): 16 s on 16 vCPUs (AMD EPYC).", "Our DFT code, HSE06 single point with band energies (52 atoms, 12 k-points, bands at 1 k-point): 3.5 min on 32 vCPUs (AMD EPYC).", "Our DFT code, r²SCAN single point with band energies (52 atoms, 30 k-points, bands at 4 k-points): 17 s on 16 vCPUs (AMD EPYC).", "Our DFT code, r²SCAN DFPT Γ-point phonons, permittivity and Born charges with their ground state (52 atoms, 18 k-points, 32-point k-mesh for the field's response in a reduced basis): 62 min on 16 vCPUs (AMD EPYC).", "pydefect, finite-size charge corrections, 21 runs: 2 to 7 s each on 4 vCPUs, summing to 59 s.", "Its runs, timed or not, include those on the perfect crystal, and the semilocal search for the defect's structures."]}}